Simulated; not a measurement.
{"formula": "BaLaRh2In4", "space_group": "Amm2", "property": "optical response and colour of a metal", "method": {"name": "r²SCAN", "program": "dft", "known_error": "In our tests on 21 metals, its reflectance near 633 nm missed the measured one by 4 percentage points in the median, but by 19 to 28 in copper, TiN and AuAl₂, and in an earlier test by 38 in VN."}, "notes": ["The spectrum is that of independent particles, without local fields or spin–orbit coupling. The free electrons' damping isn't calculated, but taken as 0.1 eV. The transitions between bands are smeared by 0.1 eV, and their lifetimes, which would smooth peaks and dips, are left out.", "A reflectance is a flat surface's at normal incidence, and the colour is that of its mirror reflection in daylight. They and ε are means over polarisations. The film is free-standing and has that mean ε, and the sunlight is AM1.5G. The sphere is far smaller than the wavelength, and a value for a range is a mean over photon energy.", "r²SCAN misplaces the f levels of La, so the transitions from or to them are unreliable.", "The lowest plasmon is taken as the first energy at which ε₁ rises through zero with an ε₂ under 2, or under 5 if that zero is sharp. The strongest peak of energy loss can lie far higher. Over 8 eV ε₁ often grazes zero, so the plasmon can be many eV wide, and another zero could have counted. Its energy hasn't been tested against measurement."], "structure": {"cell": {"a": 8.033, "b": 4.581, "c": 10.572}, "sites": [["Ba", "2a", 0, 0, 0], ["La", "2b", 0.5, 0, 0.1089], ["Rh", "2a", 0, 0, 0.2661], ["Rh", "2b", 0.5, 0, 0.8589], ["In", "4c", 0.2018, 0, 0.7142], ["In", "4c", 0.3042, 0, 0.3989]], "relaxed_in": "r²SCAN", "starting_structure": "a calculated one from the Open Quantum Materials Database"}, "values": {"unscreened_plasma_energy_of_free_electrons_eV": 3.42, "least_unscreened_plasma_energy_over_polarisations_eV": 3.2, "polarisation_of_plasmon_and_onset": "along b", "lowest_plasmon_eV": 11.41, "interband_onset_eV": null, "reflectance_percent": {"450 nm": 50, "550 nm": 50, "633 nm": 50, "650 nm": 49}, "permittivity_at_633_nm": {"ε1": 4.2, "ε2": 19}, "interband_ε2": {"0.5 eV": 36, "0.75 eV": 30, "1 eV": 26, "1.25 eV": 22, "1.5 eV": 18, "2 eV": 19, "3 eV": 13, "5 eV": 6.9}, "colour_CIELAB": {"L*": 76, "a*": 0, "b*": 0, "C*": 0}, "sunlight_absorbed_by_an_opaque_piece_percent": 46, "daylight_through_a_10_nm_film_percent": 24, "width_of_hyperbolic_range_eV": 0.0, "absorption_of_a_small_sphere_in_water_um2_per_um3": {"400 to 700 nm": 15, "700 to 1350 nm": 6.8}, "mean_interband_ε2_from_800_to_2500_nm": 26}, "ground_state": {"method": "r²SCAN", "program": "dft", "energy_above_hull_meV_per_atom": 33, "magnetic_order": "none"}, "notes_on_the_results": {"notes": ["The free electrons' plasma energy is 3.42 eV (3.4 along a, 3.7 along b and 3.2 along c). The plasmon is given for light polarised along b, where the crystal conducts best. That polarisation's ε₁ first rises through zero at 4.16 eV, but with an ε₂ of 7.8 that is too damped to count as a plasmon. The lowest zero that is sharp, or has little loss, is the plasmon at 11.41 eV.", "For light polarised along b, the ε₂ of the transitions between bands is already over 1 at 0.3 eV, the lowest energy that is looked at, so no onset is given. A clear window, in which it stays under 1 just above the plasmon, is looked for only where the plasmon lies under 5 eV.", "At 633 nm, by axis, ε is 5.4 + 13i along a, −1.8 + 17i along b and 9.0 + 26i along c. Depending on the polarisation, it reflects 41% along a, 54% along b and 54% along c, a contrast of 13 points.", "The absorption of a small sphere of it in water has no strong, clear peak between 0.5 and 5 eV, but rises to 77 μm² per μm³ by 5 eV. The sphere's plasmon needs ε₁ near −3.5 and a small ε₂.", "From 0.46 eV to 3.41 eV, ε₁ is negative for one polarisation and positive for another, and that is the widest of several such stretches. But to count as hyperbolic it has to be larger in size than ε₂ in both, and no such range is 0.05 eV wide. Within that stretch it comes nearest at 0.59 eV, where ε is −43 + 37i along a, −21 + 38i along b and 15 + 44i along c."]}, "run_times": {"this_property": ["r²SCAN single point with independent-particle optics (8 atoms, 288 k-points, 144-point k-mesh for the optics, 137 bands, k·p interpolation between the k-points): 2.5 min on 4 vCPUs (AMD EPYC)."]}}